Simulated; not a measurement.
{"series": "A free film of cubic P-43m (the rhombohedral R3m phase before any strain) ZrO2 with (111) faces, 5 layers of cations thick, at its crystal's own lattice, with n × (H2O taken up) on each face of the cell", "what_changes": "the number n", "about": "These values are gathered from the members' own records, and the series may have further members that aren't given here. A pair of members is compared in the methods that have both. The methods disagree on it if two put it in opposite orders, each by more than any stated margin, and it's otherwise too close to tell if one is within that margin. Signs are counted likewise. A percentage is null where the mean size is within the margin. Agreement between methods doesn't show that they're right.", "quantities": [{"quantity": "the film's energy over the compound's usual crystal, against free H2O at 0 K, in meV per cation", "methods_and_checks": ["Single points, in VASP unless another code is named, on r²SCAN+rVV10 structures that the learned potential PET-MAD searched, at 0 K with static nuclei. One-shot HSE06 is HSE06's energy and levels on r²SCAN+rVV10's orbitals, without self-consistency. r²SCAN+rVV10's adsorption energies of water, with no vibrations, against 10 heats measured on oxides' powders: 39% off on average (our mark is 25%), and 10 are too large in size; the changes between them are 59% off (mark 50%), and 26 of 33 go the right way. This missed our marks. r²SCAN+rVV10's adsorption energies of water and ammonia, with no vibrations, against 6 from thermal desorption off single faces of TiO2 and MgO: 24% off on average (our mark is 25%), and 5 are too large in size; the changes between them are 40% off (mark 50%), and 6 of 6 go the right way. This met our marks. r²SCAN+rVV10's surface energies with water, against 7 measured on powders: 62% off on average (our mark is 25%), and 0 are too large in size; the changes between them are 92% off (mark 50%), and 13 of 17 go the right way. This missed our marks. A search with twice the effort, from another seed, found a lower form, by over 0.02 J/m², in 3 of 34 films with an ending or moved ions that keep their phase. The largest gain was 0.09 J/m², or 8% of their mean surface energy. The records give the forms so found, but a film with no such start may have missed as much."], "members": [{"member": "n = 2", "note": "It has left its phase, as it was cut, and its middle fits the tetragonal (P4₂/nmc) crystal. Its cut leaves two unlike faces.", "r²SCAN+rVV10": 185.1, "r²SCAN": 162.7, "PBEsol": 159.8, "LDA": 136.5, "one-shot HSE06": 184.2}, {"member": "n = 4", "note": "It has left its phase, as it was cut, and its middle fits the tetragonal (P4₂/nmc) crystal. Its cut leaves two unlike faces.", "r²SCAN+rVV10": -24.7, "r²SCAN": -14.3, "PBEsol": -19.9, "LDA": -132.3, "one-shot HSE06": 42.9}], "agreement": {"margin": 3.0, "all methods": {"on_each_member's_sign": {"agree": 1, "disagree": 1}, "on_each_pair's_order": {"agree": 1, "disagree": 0}}, "r²SCAN against r²SCAN+rVV10": {"on_each_member's_sign": {"agree": 2, "disagree": 0}, "on_each_pair's_order": {"agree": 1, "disagree": 0}, "mean_difference": -6.0, "mean_absolute_difference_as_percent_of_the_mean_size": 15.6, "mean_absolute_difference_in_changes_between_members_as_percent_of_their_mean_size": 15.6}, "PBEsol against r²SCAN+rVV10": {"on_each_member's_sign": {"agree": 2, "disagree": 0}, "on_each_pair's_order": {"agree": 1, "disagree": 0}, "mean_difference": -10.2, "mean_absolute_difference_as_percent_of_the_mean_size": 14.3, "mean_absolute_difference_in_changes_between_members_as_percent_of_their_mean_size": 14.3}, "LDA against r²SCAN+rVV10": {"on_each_member's_sign": {"agree": 2, "disagree": 0}, "on_each_pair's_order": {"agree": 1, "disagree": 0}, "mean_difference": -78.1, "mean_absolute_difference_as_percent_of_the_mean_size": 74.5, "mean_absolute_difference_in_changes_between_members_as_percent_of_their_mean_size": 28.1}, "one-shot HSE06 against r²SCAN+rVV10": {"on_each_member's_sign": {"agree": 1, "disagree": 1}, "on_each_pair's_order": {"agree": 1, "disagree": 0}, "mean_difference": 33.3, "mean_absolute_difference_as_percent_of_the_mean_size": 32.7, "mean_absolute_difference_in_changes_between_members_as_percent_of_their_mean_size": 32.7}}}, {"quantity": "the film's gap, in eV", "methods_and_checks": ["Single points, in VASP unless another code is named, on r²SCAN+rVV10 structures that the learned potential PET-MAD searched, at 0 K with static nuclei. One-shot HSE06 is HSE06's energy and levels on r²SCAN+rVV10's orbitals, without self-consistency. The crystals' ionisation energies in HSE06, one-shot or self-consistent, against 9 from photoemission on oxides and GaN: 7% off on average (our mark is 10%), and 3 are too large in size; the changes between them are 71% off (mark 50%), and 24 of 27 go the right way. This missed our marks. A search with twice the effort, from another seed, found a lower form, by over 0.02 J/m², in 3 of 34 films with an ending or moved ions that keep their phase. The largest gain was 0.09 J/m², or 8% of their mean surface energy. The records give the forms so found, but a film with no such start may have missed as much. With hydrogen on the faces, the levels depend on which of several nearly tied arrangements is lowest. In 33 of our first 94 watered films with several forms, those within 0.1 eV of each other differed by over 0.5 eV in the vacuum's step, and by up to 1.9 eV, or 30% of an ionisation energy. One-shot gaps are wider than self-consistent ones by 10% in TiO2, 32% in CeO2, and within 5% of them in our other compounds that had both."], "members": [{"member": "n = 2", "note": "It has left its phase, as it was cut, and its middle fits the tetragonal (P4₂/nmc) crystal. Its cut leaves two unlike faces.", "r²SCAN+rVV10": 4.6, "one-shot HSE06": 5.83}, {"member": "n = 4", "note": "It has left its phase, as it was cut, and its middle fits the tetragonal (P4₂/nmc) crystal. Its cut leaves two unlike faces.", "r²SCAN+rVV10": 4.74, "one-shot HSE06": 5.75}], "agreement": {"margin": 0.05, "one-shot HSE06 against r²SCAN+rVV10": {"on_each_member's_sign": {"agree": 2, "disagree": 0}, "on_each_pair's_order": {"agree": 0, "disagree": 1}, "mean_difference": 1.12, "mean_absolute_difference_as_percent_of_the_mean_size": 24.0, "mean_absolute_difference_in_changes_between_members_as_percent_of_their_mean_size": 157.1}}}, {"quantity": "the energy of the change from the bare film, against free H2O at 0 K, in eV for each (H2O taken up)", "methods_and_checks": ["Single points, in VASP unless another code is named, on r²SCAN+rVV10 structures that the learned potential PET-MAD searched, at 0 K with static nuclei. One-shot HSE06 is HSE06's energy and levels on r²SCAN+rVV10's orbitals, without self-consistency. r²SCAN+rVV10's adsorption energies of water, with no vibrations, against 10 heats measured on oxides' powders: 39% off on average (our mark is 25%), and 10 are too large in size; the changes between them are 59% off (mark 50%), and 26 of 33 go the right way. This missed our marks. r²SCAN+rVV10's adsorption energies of water and ammonia, with no vibrations, against 6 from thermal desorption off single faces of TiO2 and MgO: 24% off on average (our mark is 25%), and 5 are too large in size; the changes between them are 40% off (mark 50%), and 6 of 6 go the right way. This met our marks. r²SCAN+rVV10's surface energies with water, against 7 measured on powders: 62% off on average (our mark is 25%), and 0 are too large in size; the changes between them are 92% off (mark 50%), and 13 of 17 go the right way. This missed our marks. A search with twice the effort, from another seed, found a lower form, by over 0.02 J/m², in 3 of 34 films with an ending or moved ions that keep their phase. The largest gain was 0.09 J/m², or 8% of their mean surface energy. The records give the forms so found, but a film with no such start may have missed as much."], "members": [{"member": "n = 2", "note": "It has left its phase, as it was cut, and its middle fits the tetragonal (P4₂/nmc) crystal. Its cut leaves two unlike faces.", "r²SCAN+rVV10": -1.478, "r²SCAN": -1.386, "PBEsol": -1.297, "LDA": -1.567, "one-shot HSE06": -1.242}, {"member": "n = 4", "note": "It has left its phase, as it was cut, and its middle fits the tetragonal (P4₂/nmc) crystal. Its cut leaves two unlike faces.", "r²SCAN+rVV10": -1.263, "r²SCAN": -1.135, "PBEsol": -1.098, "LDA": -1.455, "one-shot HSE06": -0.974}], "agreement": {"margin": 0.03, "all methods": {"on_each_member's_sign": {"agree": 2, "disagree": 0}, "on_each_pair's_order": {"agree": 1, "disagree": 0}}, "r²SCAN against r²SCAN+rVV10": {"on_each_member's_sign": {"agree": 2, "disagree": 0}, "on_each_pair's_order": {"agree": 1, "disagree": 0}, "mean_difference": 0.11, "mean_absolute_difference_as_percent_of_the_mean_size": 8.0, "mean_absolute_difference_in_changes_between_members_as_percent_of_their_mean_size": 16.7}, "PBEsol against r²SCAN+rVV10": {"on_each_member's_sign": {"agree": 2, "disagree": 0}, "on_each_pair's_order": {"agree": 1, "disagree": 0}, "mean_difference": 0.173, "mean_absolute_difference_as_percent_of_the_mean_size": 12.6, "mean_absolute_difference_in_changes_between_members_as_percent_of_their_mean_size": 7.4}, "LDA against r²SCAN+rVV10": {"on_each_member's_sign": {"agree": 2, "disagree": 0}, "on_each_pair's_order": {"agree": 1, "disagree": 0}, "mean_difference": -0.141, "mean_absolute_difference_as_percent_of_the_mean_size": 10.3, "mean_absolute_difference_in_changes_between_members_as_percent_of_their_mean_size": 47.9}, "one-shot HSE06 against r²SCAN+rVV10": {"on_each_member's_sign": {"agree": 2, "disagree": 0}, "on_each_pair's_order": {"agree": 1, "disagree": 0}, "mean_difference": 0.262, "mean_absolute_difference_as_percent_of_the_mean_size": 19.2, "mean_absolute_difference_in_changes_between_members_as_percent_of_their_mean_size": 24.7}}}]}